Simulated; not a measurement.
{"formula": "CuIn3P2Te2", "space_group": "P-4m2", "property": "point defect", "of": {"defect": "Nd on In's site", "site": ["In", "2f", 0.5, 0.5, 0.2639]}, "method": {"name": "HSE06 supercell at one k-point, with the atoms held where r²SCAN+rVV10 left them after a search in PBEsol, and corrected for its size, with the 4f electrons of Nd held in the core, as many as Nd³⁺ has", "program": "VASP 6.6.1, with our DFT code for the band gap and the permittivities, and pydefect 0.10.1 for the correction", "known_error": "This sort of defect wasn't checked systematically, but donors' levels deeper than 0.1 eV were 0.3 eV from measured ones on average, and anion vacancies' 0.5 eV; any level at which the 4f shell of Nd gains or loses an electron is missing, and so is any charge that needs one."}, "notes": ["Charges from +2 to −2 were calculated, in a supercell of 48 atoms whose images lie 9.5 Å apart. There, at one mean-value k-point, away from Γ, VASP relaxed 14 defect structures with PBEsol, and then, with r²SCAN+rVV10, the best at each charge that the defect held. A relaxation stops, often at its first step in the second functional, once it is predicted to gain under 4 meV more in the first or 8 meV in the second, and that gain is counted. One that runs out of steps may have up to 50 meV left. The size correction (after Kumagai and Oba) uses a static permittivity of 12.0 to 12.2 by axis, from our DFT code's perturbation theory with r²SCAN. That functional gives this crystal a direct gap of only 0.32 eV, so the permittivity is a rough one, from a coarse k-mesh that avoids the points of high symmetry. Of two sites it is on the one that is lowest at a charge of 0, by 0.09 eV in PBEsol. Its other charges were started only there, and on another site its levels may differ.", "The 4f electrons of Nd are held in the core, so any band edge, level or trapping that they would bring is left out.", "An electron that might trap itself beside it wasn't sought. Only the nearest neighbours are listed, so longer bonds may be left out.", "The remaining notes are on the crystal's structure and ground state.", "The ground state's two gaps alone don't show whether spin–orbit coupling has inverted the bands.", "r²SCAN+rVV10 puts Cu's and Ag's filled d levels too high, so such a compound's gap is typically 0.6 to 1.1 eV too narrow, and can close.", "With spin–orbit coupling a gap in r²SCAN+rVV10 is usually too narrow, unless the bands are inverted, so it needn't be nearer the real one than the gap without."], "structure": {"cell": {"a": 4.262, "c": 12.137}, "sites": [["Cu", "1a", 0, 0, 0], ["In", "1d", 0, 0, 0.5], ["In", "2f", 0.5, 0.5, 0.2639], ["P", "2g", 0, 0.5, 0.3817], ["Te", "2g", 0, 0.5, 0.8845]], "relaxed_in": "r²SCAN+rVV10", "starting_structure": "a calculated one, made by putting other elements into a structure from the Materials Project or the Crystallography Open Database and relaxing it with the learned potential PET-OMat"}, "values": {"host_band_gap_eV": 0.8, "stable_charges": [0], "transition_levels": []}, "ground_state": {"method": "r²SCAN+rVV10", "program": "our DFT code", "energy_above_hull_meV_per_atom": 12, "magnetic_order": "none"}, "notes_on_the_results": {"notes": ["VASP then ran HSE06 on one of the defect's structures and on the perfect cell, with the atoms held. Those are the states that were stable in r²SCAN or might become so, and the hybrid hasn't tested any other charge. The valence-band top is the perfect cell's highest level, moved by r²SCAN's step from its k-point to the true top, and the gap of 0.8 eV is HSE06's by our DFT code. These values leave out spin–orbit coupling, which narrows the ground state's gap by 0.12 eV.", "The defect is neutral at every Fermi level, with no level found in the gap. No positive state was found to be stable in the gap. No negative state was found to be stable in the gap.", "Counting from the valence-band top, the study from r²SCAN+rVV10's energies, in the same gap, has no level in the gap.", "At a charge of 0, it has 2 P at 2.82 Å and 2 Te at 2.99 Å, where In had 2 P at 2.57 Å and 2 Te at 2.79 Å."]}, "run_times": {"this_property": ["Our DFT code, r²SCAN single point, 2 runs (8 atoms): 10 s (50 k-points) and 14 s (243 k-points) on 4 vCPUs (AMD EPYC).", "Our DFT code, r²SCAN single point with band energies, 4 runs (8 atoms): from 10 s (147 k-points, bands at 4 k-points) to 25 s (100 k-points, bands at 78 k-points) on 4 vCPUs (AMD EPYC), summing to 58 s.", "Our DFT code, HSE06 single point with band energies (8 atoms, 147 k-points, bands at 3 k-points): 2.2 min on 16 vCPUs (AMD EPYC).", "Our DFT code, HSE06 single point (8 atoms, 147 k-points): 69 s on 16 vCPUs (AMD EPYC).", "Our DFT code, r²SCAN DFPT permittivity and Born charges with their ground state (8 atoms, 36 k-points): 4.1 min on 4 vCPUs (AMD EPYC).", "Our DFT code, r²SCAN DFPT Γ-point phonons with their ground state (8 atoms, 36 k-points): 12 min on 4 vCPUs (AMD EPYC).", "pydefect, finite-size charge corrections, 11 runs: 2 to 3 s each on 4 vCPUs (AMD EPYC), summing to 28 s.", "Its runs, timed or not, include those on the perfect crystal, and the semilocal search for the defect's structures."]}}